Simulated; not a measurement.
{"formula": "RbI", "space_group": "Fm-3m", "property": "sound speeds, the Debye temperature, and rough estimates of the thermal conductivity", "method": {"name": "Christoffel's equation for sound, starting from the crystal as relaxed in r²SCAN", "program": "dft", "run_in": "r²SCAN", "by_quantity": ["Debye temperature, longitudinal speed of sound, transverse speed of sound: r²SCAN, from the elastic constants"], "in_general": "The elastic constants, from strained cells in the ground state's own method, give the speeds and the Debye temperature. Cahill's model gives the conductivity of a glass, and Slack's formula a rough one for the crystal, with no scattering calculated and the anharmonicity guessed from Poisson's ratio. In our test on 51 measured crystals, with r²SCAN's elastic constants, Slack's was typically off by a factor of 2.6, either way. The ground state's own program gives the stresses. Our own scripts fit the elastic constants to them, and apply the published formulas."}, "structure": {"cell": {"a": 7.4}, "sites": [["Rb", "4a", 0, 0, 0], ["I", "4b", 0.5, 0.5, 0.5]], "relaxed_in": "r²SCAN", "starting_structure": "a measured one from the Crystallography Open Database"}, "values": {"longitudinal_sound_speed_of_a_polycrystal_in_km/s": 2.3, "shear_sound_speed_of_a_polycrystal_in_km/s": 1.26, "Debye_mean_of_the_sound_speeds_in_km/s": 1.33, "highest_sound_speed_in_any_direction_in_km/s": 2.82, "lowest_sound_speed_in_any_direction_in_km/s": 0.93, "acoustic_impedance_of_a_polycrystal_in_MRayl": 8.0, "Debye_temperature_from_the_elastic_constants_in_K": 107, "least_lattice_thermal_conductivity_at_300_K_by_Cahill's_model_in_W/(m_K)": 0.19, "lattice_thermal_conductivity_at_300_K_by_Slack's_formula_in_W/(m_K)": 1.1}, "notes_on_the_results": {"notes": ["Sound, from the elastic constants by the DFT code's r²SCAN: in a polycrystal 2.30 km/s lengthwise and 1.26 in shear, from a bulk modulus of 11.0 GPa, a shear modulus of 5.5 GPa and a density of 3.48 g/cm³. Its acoustic impedance is 8.0 MRayl.", "The three waves' speeds in km/s are 2.82, 0.93 and 0.93 along a. Over all directions they range from 0.93 to 2.82.", "Debye temperature: 107 K, from a mean speed of 1.33 km/s, which is over the single crystal's directions and weights the slowest waves most.", "Cahill's model gives 0.19 W/(m K) at 300 K for the conductivity that its lattice would have as a glass, which is roughly the least that it could have.", "Slack's formula gives 1.1 W/(m K) at 300 K, for 2 atoms in the primitive cell and a Grüneisen parameter of 1.69, which is only guessed from Poisson's ratio, 0.29. No scattering of phonons was calculated."]}, "run_times": {"this_calculation": ["r²SCAN relaxation in a fixed cell for the elastic constants, 2 runs (2 atoms, 6×6×6 k-mesh, 1 step): 12 to 13 s each on 4 vCPUs (Intel Xeon)."]}}